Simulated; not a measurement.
{"formula": "Y8CoSn2", "space_group": "C2/m", "property": "magnetic ground state among collinear orders", "method": {"name": "r²SCAN", "program": "dft", "known_error": "On metals of V to Ni other than oxides and halides in our tests, it told rightly whether a magnet has a net moment or is an antiferromagnet in 82 of 96, made strong magnets' net moments 14% too large on average, and gave moments to 13 of 22 that have no magnetic order. Its competing phases and elements may have used any of our builds. Put on one zero, their energies agreed within 0.13 meV per atom in nine of ten, but about one magnetic run in fifty ended in another state."}, "notes": ["The moments are spins alone, and a site's is that within a sphere whose radius is about 0.4 of its atom's shortest bond.", "A label such as Y2 counts that element's sites, in the structure's order.", "The values with spin–orbit coupling rest on a further run, with no atom moved and the spins started along c. All the others leave it out.", "r²SCAN puts the magnetic metals Cr, Fe and Co too low in energy beside many of their compounds, so one that has been made can seem unstable, most of all where that element is among its competing phases.", "Plain r²SCAN's moments in the antiferromagnetic metals that we tested were about right where the measured ones are large, but 1 to 2 μB too high where those are about 2 μB or less. Plain r²SCAN also gives moments, small or large, to many metals that have no magnetic order."], "caution": "Some of these results are doubtful; see the notes after them.", "values": {"magnetic_order": "antiferromagnetic", "kind_of_order_is_decided_in_this_method": true, "net_moment_μB_per_formula_unit": 0.0, "site_moments_μB": {"Y2": [0.03, -0.03], "Co": [0.91, -0.91]}, "with_spin_orbit": {"sizes_of_spin_moments_μB": {"Co": 0.89}}, "without_it_on_the_same_k_points": {"sizes_of_spin_moments_μB": {"Co": 0.9}}, "list_of_orders": [{"order": "the ground state's order (spins opposed in all of the Co–Co pairs at 4.70 Å, none at 7.04 Å and half at 9.87 Å)", "energy_meV_per_magnetic_atom": -29}, {"order": "spins opposed in none of the Co–Co pairs at 4.70 Å, none at 7.04 Å and all at 9.87 Å", "energy_meV_per_magnetic_atom": -15.4}, {"order": "spins opposed in all of the Co–Co pairs at 4.70 Å, all at 7.04 Å and half at 9.87 Å", "energy_meV_per_magnetic_atom": -10.4}, {"order": "parallel spins on Co", "energy_meV_per_magnetic_atom": 0}]}, "structure": {"cell": {"a": 19.209, "b": 4.683, "c": 7.079, "beta": 96.44}, "sites": [["Y", "4i", 0.0946, 0, 0.5118], ["Y", "4i", 0.1342, 0, 0.0255], ["Y", "4i", 0.2798, 0, 0.6718], ["Y", "4i", 0.4966, 0, 0.2214], ["Co", "2a", 0, 0, 0], ["Sn", "4i", 0.3214, 0, 0.2347]], "relaxed_in": "r²SCAN", "starting_structure": "a calculated one from the Alexandria database"}, "ground_state": {"method": "r²SCAN", "program": "dft", "energy_above_hull_meV_per_atom": 107}, "notes_on_the_results": {"notes": ["By their coarse meshes of k-points, the list's energies can be several meV off.", "Spins are opposed in all of the Co–Co pairs at 4.68 Å. The spins form alternating (110) layers, 4.5 Å apart.", "This is the lowest state found from seven collinear starts. The list's distances and energies, per Co, are from rougher runs with fewer k-points, on the structure relaxed from parallel spins. With the two compared states relaxed and with the full k-points, this state lies 43 meV per Co below the state whose large Co spins are parallel. The list leaves out further states, from +34 up.", "By our own fit to the orders' energies, the couplings compete. So a non-collinear order, which this search leaves out, may be lower."]}}